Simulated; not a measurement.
{"formula": "Mg3Zn3As4", "space_group": "Cm", "property": "refractive index and optical absorption", "method": {"name": "r²SCAN by independent particles, moved to HSE06's gap, without excitons, local fields, phonons or spin–orbit coupling", "program": "dft", "known_error": "In our tests on 54 crystals with direct gaps over 1.2 eV, it missed the refractive index measured below the gap by 3% on average, while Abbe numbers were about a quarter too high, and absorption near the edge was often only half the measured."}, "notes": ["The onsets share the error of HSE06's gap. In our tests on 150 semiconductors to which it gave 1 to 4 eV, HSE06 missed the measured gap by 0.3 eV on average, and was up to about 1 eV too narrow in ionic ones."], "caution": "Some of these results are doubtful; see the notes after them.", "values": {"refractive_index_at_long_wavelengths": 3.16, "electronic_permittivity": 9.98, "refractive_index_at_589_nm": 3.94, "refractive_index_at_589_nm_by_polarisation": {"along b": 3.84, "at 3° from c": 3.88, "nearly perpendicular to the bc plane": 4.1}, "birefringence_at_long_wavelengths": 0.053, "birefringence_at_589_nm": 0.261, "abbe_number": null, "onset_of_direct_absorption_at_1_per_μm_eV": 1.33, "onset_above_band_gap_eV": 0.32, "onset_of_direct_absorption_at_10_per_μm_eV": 2.11, "direct_absorption_at_589_nm_per_μm": 9.7, "efficiency_of_an_ideal_solar_cell_0.5_μm_thick_by_direct_absorption_percent": 24.4}, "structure": {"cell": {"a": 14.36, "b": 4.204, "c": 7.336, "beta": 99.7}, "sites": [["Mg", "2a", 0, 0, 0], ["Mg", "2a", 0.1414, 0, 0.3917], ["Mg", "2a", 0.4977, 0, 0.5275], ["Zn", "2a", 0.3528, 0, 0.1363], ["Zn", "2a", 0.6594, 0, 0.8981], ["Zn", "2a", 0.848, 0, 0.6285], ["As", "2a", 0.1819, 0, 0.0656], ["As", "2a", 0.4167, 0, 0.8217], ["As", "2a", 0.6788, 0, 0.5797], ["As", "2a", 0.9277, 0, 0.3213]], "relaxed_in": "r²SCAN", "starting_structure": "a calculated one from the Alexandria database"}, "ground_state": {"method": "r²SCAN", "program": "dft", "energy_above_hull_meV_per_atom": 69, "magnetic_order": "none"}, "notes_on_the_results": {"notes": ["Every transition is moved up by 0.30 eV, which makes the least direct gap 1.01 eV, as in HSE06. That is also its band gap.", "The transition across r²SCAN's least direct gap, at Γ, is allowed: its Kane energy 2|p|²/m is 1.43 eV, as a mean over polarisations. Another strong transition lies only 0.07 eV higher, and isn't counted.", "Direct absorption that is under 1 per μm, but can still matter in a thick piece, begins at the least direct gap of 1.01 eV.", "Some polarisation reaches 1 per μm at 1.17 eV, and at 1.37 eV all of them do, a spread of 0.20 eV. The first polarisation lies along b and the last nearly perpendicular to the bc plane, 90° apart.", "Up to 8 eV, the mean ε₂, smoothed, has a peak of 22 at 4.1 eV.", "Light of 589 nm lies above the direct gap, so the index there is the real part of a complex one, which we haven't tested and which can change fast with the wavelength. The mean index doesn't rise from 656 nm to 486, where it is 3.69 and 3.66, so it has no Abbe number.", "Sunlight (AM1.5G) offers 47.8 mA/cm² above the band gap of 1.01 eV, of which a film 500 nm thick on a mirror, with no reflection at its front, absorbs 37.2. With only the radiative loss of a perfect absorber with that gap, a film's efficiency would be 24.4%.", "Spin–orbit coupling, which is left out, narrows the band gap by 0.06 eV, and may move the onsets by as much.", "The remaining notes are on the crystal's structure and ground state.", "At its size, the gap in r²SCAN is typically 20 to 40% too narrow, by our tests, and can be under half the real one."]}, "run_times": {"this_property": ["HSE06 single point with band energies (10 atoms, 80 k-points, bands at 3 k-points): 52 s on 16 vCPUs (AMD EPYC).", "r²SCAN single point with independent-particle optics, 2 runs (10 atoms, 160 k-points): 49 s (1 k-point for the optics, 15 empty bands) and 17 min (42 empty bands) on 4 vCPUs (AMD EPYC).", "Together these used 83 vCPU-minutes."]}}